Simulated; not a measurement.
{"formula": "KTlCdGeTe4", "space_group": "I222", "property": "spin–orbit splittings at the band edges", "method": {"name": "r²SCAN with spin–orbit coupling", "program": "dft", "known_error": "In our tests on 11 semiconductors with no atom heavier than tellurium, r²SCAN's split-off energies were typically 5% under the measured ones (in Carrier and Wei, arXiv:cond-mat/0403409), while its gaps are usually too narrow, and its spin splittings have had only one test against measurement (Sakano et al., arXiv:1205.3005)."}, "notes": ["The bands, and so the gap, were made self-consistent with spin–orbit coupling, with no atom moved.", "Coordinates of k are in the reciprocal axes of the conventional cell.", "The remaining notes are on the crystal's structure and ground state.", "Without spin–orbit coupling, a narrow gap in r²SCAN+rVV10 of a compound of Sb, Te, Hg or Tl can be too wide as well as too narrow.", "With spin–orbit coupling a gap in r²SCAN+rVV10 is usually too narrow, so it needn't be nearer the real one than the gap without."], "values": {"r²SCAN_gap_without_the_coupling_eV": 1.09, "r²SCAN_gap_with_the_coupling_eV": 0.94, "valence_top_at": "near k = (0, 0.27, 0.15)", "conduction_bottom_at": "near k = (0, 0.75, 0)", "valence_spin_splitting_meV": 34, "conduction_spin_splitting_meV": 36}, "structure": {"cell": {"a": 7.155, "b": 8.375, "c": 8.515}, "sites": [["K", "2a", 0, 0, 0], ["Tl", "2b", 0.5, 0, 0], ["Cd", "2d", 0, 0.5, 0], ["Ge", "2c", 0, 0, 0.5], ["Te", "8k", 0.2248, 0.1738, 0.3271]], "relaxed_in": "r²SCAN+rVV10", "starting_structure": "a calculated one from the Open Quantum Materials Database"}, "ground_state": {"method": "r²SCAN+rVV10", "program": "dft", "energy_above_hull_meV_per_atom": 0, "magnetic_order": "none"}, "notes_on_the_results": {"notes": ["Without the coupling, neither edge is a threefold level that lies clear of the other bands, so no split-off energy is given.", "Spins at the valence edge: the band's two branches lie 34 meV apart. The edge is a valley away from the k-points at which time reversal makes them meet, so it has no linear coefficient. Of such points the band comes nearest to the edge at Γ, 178 meV lower, near which its branches part by 2αk, with α of 0.16 eV Å along [1 0 0], 0.08 along [0 0 1], and next to nothing at right angles to both.", "Spins at the conduction edge: the band's two branches lie 36 meV apart. The edge lies 0.188 Å⁻¹ from the zone-boundary point k = (0, 0, 1), where time reversal makes them meet, and 206 meV lower than the band there. That is more than the splitting, so the edge has been moved by something else, and no linear coefficient describes it. Close to that point the band's branches part by 2αk, with α of 0.22 eV Å along [0 1 0], 0.17 along [1 0 0], and 0.09 at right angles to both, which doesn't count as the edge's."]}, "run_times": {"this_property": ["r²SCAN single point, 2 runs (8 atoms): 12 s (32 k-points) and 34 s (192 k-points) on 4 vCPUs (Intel Xeon).", "r²SCAN single point with band energies, 3 runs (8 atoms, 32 k-points): from 27 s (bands at 30 k-points) to 34 s (bands at 53 k-points) on 4 vCPUs (Intel Xeon), summing to 92 s.", "r²SCAN+SOC single point with band energies (8 atoms, 32 k-points, with a search for the band edges over many further k-points): 19 s on 16 vCPUs (AMD EPYC).", "Together these used 14 vCPU-minutes."]}}